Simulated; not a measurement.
{"formula": "Ti2NbIr", "space_group": "Ama2", "property": "relaxed structure and formation energy", "method": {"name": "r²SCAN", "program": "dft", "known_error": "On alloys and other crystals with few anions or none in our tests, it missed measured formation enthalpies by 0.05 eV per atom and volumes by 1.5% on average. Its competing phases and elements may have used one too. Put on one zero, their energies agreed within 0.13 meV per atom in nine of ten, but about one magnetic run in fifty ended in another state."}, "notes": ["A learned potential took the relaxation's first steps, and DFT finished it. No distortion of lower symmetry was looked for, except any that an order of spins or orbitals brings, so the crystal may be unstable against one.", "The values with spin–orbit coupling rest on a further run, with no atom moved and the spins started along c. All the others leave it out.", "The hull is built from a list of measured and predicted phases of these elements, in the same method. Most of those were relaxed by a learned potential and then loosely by DFT, which in a few left the potential's cell as it was.", "In our tests the cohesive energies of 22 transition metals missed by 0.4 eV per atom on average, and a compound carries its elements' errors in proportion.", "The states at the Fermi level are averaged over about 0.1 eV.", "A label such as Ti1 counts that element's sites, in the structure's order.", "The formation energy is relative to ω-Ti (lower in r²SCAN than its usual form), bcc Nb and fcc Ir."], "caution": "Some of these results are doubtful; see the notes after them.", "values": {"formation_energy_eV_per_atom": -0.597, "energy_above_hull_meV_per_atom": 0, "cohesive_energy_eV_per_atom": 6.33, "band_gap_eV": 0.0, "states_at_fermi_level_per_eV_per_atom": 0.77, "unenhanced_sommerfeld_coefficient_mJ_per_K2_per_mol_of_atoms": 1.82, "density_g_per_cm3": 9.84, "volume_Å3_per_atom": 16.06, "magnetic_order": "antiferromagnetic", "kind_of_order_is_decided_in_this_method": false, "net_moment_μB_per_formula_unit": 0.0, "formation_energy_with_spin_orbit_eV_per_atom": -0.606, "band_gap_with_spin_orbit_eV": 0.0, "states_at_fermi_level_with_spin_orbit_per_eV_per_atom": 0.76, "dimensions_of_bonding": 3, "is_polar": true, "nearest_neighbours_Å": {"Ti–Nb": 2.51, "Ti–Ti": 2.55, "Nb–Ir": 2.79}, "neighbours": {"Ti1": "6 Ti (2 at 2.55, 2 at 3.05 and 2 at 3.10 Å), 4 Ir (2 at 2.81 and 2 at 2.82 Å) and 4 Nb (2 at 3.06 and 2 at 3.12 Å)", "Ti2": "4 Nb (2 at 2.51 and 2 at 3.10 Å), 4 Ir (2 at 2.81 and 2 at 2.85 Å) and 6 Ti (2 at 3.05, 2 at 3.09 and 2 at 3.10 Å)", "Nb": "8 Ti (2 at 2.51 and 6 at 3.06 to 3.12 Å), 4 Ir (1 at 2.79, 1 at 2.82 and 2 at 2.83 Å) and 2 Nb at 3.13 Å", "Ir": "4 Nb (1 at 2.79, 1 at 2.82 and 2 at 2.83 Å) and 8 Ti (4 at 2.81, 2 at 2.82 and 2 at 2.85 Å) [icosahedron]"}, "lowest_mixture_of_other_formulas": [{"formula": "Ti3Nb3Ir2", "space_group": "R32", "share_of_atoms": 0.5, "formation_energy_eV_per_atom": -0.582, "structure_is_from": "OQMD"}, {"formula": "Ti5NbIr2", "space_group": "P-4m2", "share_of_atoms": 0.5, "formation_energy_eV_per_atom": -0.608, "structure_is_from": "OQMD"}], "energy_above_that_mixture_meV_per_atom": -2}, "structure": {"cell": {"a": 5.097, "b": 7.109, "c": 7.092}, "sites": [["Ti", "4a", 0, 0, 0], ["Ti", "4b", 0.25, 0.1233, 0.3705], ["Nb", "4b", 0.25, 0.3725, 0.1201], ["Ir", "4b", 0.25, 0.2479, 0.7466]], "relaxed_in": "r²SCAN", "before_relaxation": {"source": "a calculated one from the Open Quantum Materials Database", "space_group": "Ama2", "cell": {"a": 5.065, "b": 7.145, "c": 7.122}, "sites": [["Ti", "4a", 0, 0, 0], ["Ti", "4b", 0.25, 0.1233, 0.3709], ["Nb", "4b", 0.25, 0.3726, 0.1201], ["Ir", "4b", 0.25, 0.2493, 0.7474]]}}, "notes_on_the_results": {"notes": ["Learned potentials relaxed some other structures of this formula and put them higher, and DFT didn't calculate them, so one may still be lower. The nearest is in space group Fm-3m, and is estimated to lie about 55 meV per atom higher.", "The relaxed crystal is itself among the listed phases, one from OQMD.", "The magnetic order is undecided, since the lowest states are too close to rank with confidence. DFT often gives a metal weak moments that the real one lacks, so this one's may not be real."]}, "run_times": {"relaxation_and_ground_state": ["The learned potential PET-MAD, first guess at the structure, which DFT may not use (8 atoms): 9 s on 4 vCPUs (AMD EPYC).", "r²SCAN single point, 5 runs (8 atoms): from 17 s (320 k-points, light settings) to 30 s (384 k-points, spin-polarised, light settings) on 4 vCPUs (AMD EPYC), summing to 1.9 min.", "r²SCAN single point, 5 runs (spin-polarised): from 21 s (8 atoms, 700 k-points) to 72 s (32 atoms, 80 k-points, light settings) on 16 vCPUs (AMD EPYC), summing to 3.1 min.", "r²SCAN relaxation (8 atoms, 288 k-points, spin-polarised, 5 steps): 22 s on 16 vCPUs (AMD EPYC).", "r²SCAN single point, 7 runs (spin-polarised, light settings): from 36 s (16 atoms, 160 k-points) to 94 s (16 atoms, 192 k-points) on 16 vCPUs (AMD EPYC), summing to 7.3 min.", "r²SCAN single point with band energies (16 atoms, 350 k-points, bands at 174 k-points, spin-polarised): 83 s on 16 vCPUs (AMD EPYC).", "r²SCAN single point with density of states (16 atoms, 64 k-points, 512-point k-mesh for the density of states, spin-polarised): 22 s on 16 vCPUs (AMD EPYC).", "r²SCAN+SOC single point with density of states (16 atoms, 64 k-points, 512-point k-mesh for the density of states): 5.2 min on 16 vCPUs (AMD EPYC).", "Together these used 4.9 vCPU-hours."]}}